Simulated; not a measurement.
{"formula": "Ag3At2Cl", "space_group": "Imm2", "property": "spin–orbit splittings at the band edges", "method": {"name": "r²SCAN with spin–orbit coupling", "program": "dft", "known_error": "In our tests on 11 semiconductors with no atom heavier than tellurium, r²SCAN's split-off energies were typically 5% under the measured ones (in Carrier and Wei, arXiv:cond-mat/0403409), while its gaps are usually too narrow, and its spin splittings have had only one test against measurement (Sakano et al., arXiv:1205.3005)."}, "notes": ["The bands, and so the gap, were made self-consistent with spin–orbit coupling, with no atom moved.", "Coordinates of k are in the reciprocal axes of the conventional cell.", "The remaining notes are on the crystal's structure and ground state.", "Nearly all the compounds of At from which the hull is built are copies of like elements' compounds, so a missing competing phase is likelier than usual.", "Spin–orbit coupling, left out unless a result names it, is strong in At. In our r²SCAN tests it raised four astatides' formation energies by 0.2 eV per At atom, lowered KAtF₄'s by as much, and narrowed the astatides' gaps by up to 0.9 eV.", "The ground state's two gaps alone don't show whether spin–orbit coupling has inverted the bands.", "r²SCAN+rVV10 puts Cu's and Ag's filled d levels too high, so such a compound's gap is typically 0.6 to 1.1 eV too narrow, and can close.", "With spin–orbit coupling a gap in r²SCAN+rVV10 is usually too narrow, unless the bands are inverted, so it needn't be nearer the real one than the gap without."], "caution": "Some of these results are doubtful; see the notes after them.", "values": {"r²SCAN_gap_without_the_coupling_eV": 0.75, "r²SCAN_gap_with_the_coupling_eV": 0.36, "valence_top_at": "near k = (0.16, 1, 0)", "conduction_bottom_at": "near k = (0, 0.03, 0)", "valence_spin_splitting_meV": 280, "valence_spin_splitting_coefficient_α_eV_Å": 0.92, "conduction_spin_splitting_meV": 17, "conduction_spin_splitting_coefficient_α_eV_Å": 0.74}, "structure": {"cell": {"a": 5.366, "b": 14.217, "c": 4.517}, "sites": [["Ag", "2a", 0, 0, 0], ["Ag", "4d", 0, 0.3461, 0.2665], ["At", "4d", 0, 0.1523, 0.4921], ["Cl", "2b", 0, 0.5, 0.5784]], "relaxed_in": "r²SCAN+rVV10", "starting_structure": "a guess, made by putting other elements into another crystal's structure, with its cell estimated from like compounds, by learned potentials and a fit to DFT's volumes"}, "ground_state": {"method": "r²SCAN+rVV10", "program": "dft", "energy_above_hull_meV_per_atom": 54, "magnetic_order": "none"}, "notes_on_the_results": {"notes": ["In so narrow a gap the coupling may have inverted the bands, which this calculation doesn't check.", "r²SCAN's gap with the coupling, 0.36 eV, is well under HSE06's with spin–orbit coupling, 0.71, which can make the spin splittings many times too large.", "Without the coupling, neither edge is a threefold level that lies clear of the other bands, so no split-off energy is given.", "Spins at the valence edge: the band's two branches lie 282 meV apart. The edge lies 0.183 Å⁻¹ from the zone-boundary point k = (0, 1, 0), where time reversal makes them meet, and 85 meV higher than the band there. Near that point they part by 2αk, with a linear coefficient α of 0.92 eV Å along [1 0 0] and next to nothing across it. The spins keep mostly to one axis, along [0 1 0]. Their component along it makes up 100% of their squared length, with each direction of k weighted by its splitting squared. Rashba's pattern makes up 44% of the spins' squared length, with the same weights.", "Spins at the conduction edge: the band's two branches lie 17 meV apart. The edge lies 0.011 Å⁻¹ from Γ, where time reversal makes them meet, and 3.9 meV lower than the band there. Near Γ they part by 2αk, with a linear coefficient α of 0.74 eV Å along [0 1 0], 0.57 along [1 0 0], and next to nothing at right angles to both. The spins circle round the point at right angles to k, in Rashba's pattern. Their component along any one axis makes up at most 63% of their squared length, with each direction of k weighted by its splitting squared. Rashba's pattern makes up 98% of the spins' squared length, with the same weights.", "The remaining notes are on the crystal's structure and ground state.", "The crystal's relaxation moved far from the starting structure."]}, "run_times": {"this_property": ["r²SCAN single point, 2 runs (6 atoms): 15 s (64 k-points) and 33 s (240 k-points) on 4 vCPUs (Intel Xeon).", "r²SCAN single point with band energies, 2 runs (6 atoms, 144 k-points): 9 s (bands at 8 k-points) and 1.8 min (bands at 147 k-points) on 4 vCPUs.", "r²SCAN+SOC single point with band energies (6 atoms, 120 k-points, with a search for the band edges over many further k-points): 2.3 min on 16 vCPUs (Intel Xeon).", "Together these used 48 vCPU-minutes."]}}